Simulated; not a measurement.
{"formula": "Ni2AgAl3", "space_group": "P4/mmm", "property": "plasma frequency and Fermi velocity", "method": {"name": "r²SCAN", "program": "The DFT code and BoltzTraP2 26.3.1", "known_error": "In our tests on 28 metals, its plasma frequencies missed the measured ones by 13% in the median and were mostly too high, most of all in the magnets Fe and FeSn, at 1.7 and 2.6 times the measured."}, "notes": ["BoltzTraP2 interpolated the bands from 243 irreducible k-points. The sums over the Fermi surface are at 300 K, without spin–orbit coupling. The plasma frequency is Drude's, unscreened. All electrons are taken to have one mean free path λ, which isn't calculated. Correlations that make electrons heavier are left out."], "structure": {"cell": {"a": 2.875, "c": 9.582}, "sites": [["Ni", "2g", 0, 0, 0.3491], ["Ag", "1a", 0, 0, 0], ["Al", "1d", 0.5, 0.5, 0.5], ["Al", "2h", 0.5, 0.5, 0.2042]], "relaxed_in": "r²SCAN", "starting_structure": "a calculated one from the Alexandria database"}, "values": {"plasma_frequency_eV": 6.66, "rms_fermi_velocity_1e5_m_per_s": 8.56, "resistivity_times_mean_free_path_1e-16_ohm_m2": 9.74, "lowest_plasma_frequency_eV": 6.61, "highest_plasma_frequency_eV": 6.69, "resistivity_times_mean_free_path_along_best_axis_1e-16_ohm_m2": 9.52, "resistivity_times_mean_free_path_along_worst_axis_1e-16_ohm_m2": 10.2}, "ground_state": {"method": "r²SCAN", "program": "dft", "energy_above_hull_meV_per_atom": 73, "magnetic_order": "none"}, "notes_on_the_results": {"notes": ["The plasma frequency is 6.69 eV in the ab plane and 6.61 along c, with a root mean square of 6.66. On their own k-mesh, these sums have 0.31 states per eV and atom at the Fermi level.", "The resistivity times λ is 9.52 × 10⁻¹⁶ Ω m² in the ab plane and 10.2 along c, with a harmonic mean of 9.74."]}, "run_times": {"this_property": ["r²SCAN single point with band energies, 3 runs (6 atoms, 588 k-points): from 10 s (bands at 110 k-points) to 16 s (bands at 320 k-points) on 4 vCPUs (AMD EPYC), summing to 37 s.", "BoltzTraP2, band interpolation and Boltzmann transport, 2 runs (6 atoms, 4 bands): 10 s (110 irreducible k-points) and 10 s (243 irreducible k-points) on 4 vCPUs (AMD EPYC).", "Together these used 3.8 vCPU-minutes."]}}